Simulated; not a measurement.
{"formula": "PdPt5Sn2", "space_group": "Pbam", "property": "Bader charges", "method": {"name": "r²SCAN, with Bader's analysis of the density", "program": "our DFT code", "known_error": "In our tests on over 100 crystals, our DFT code's and VASP's mean charges of an element differed by 0.01 e in the median, and by about 0.3 e at most, in perchlorates, where our DFT code's match a calculation with all the electrons."}, "notes": ["A Bader charge is not an oxidation state: in a salt it's usually smaller, and in an alloy it also counts how the atoms share the space.", "Our own script averages the atoms' charges, and gives any maximum of the density on a bond between two like atoms of a non-metal or metalloid to those atoms.", "Electrons between the atoms, as in an electride, count as an atom's unless the density has a maximum there.", "The values leave out spin–orbit coupling."], "structure": {"cell": {"a": 5.688, "b": 11.374, "c": 4.017}, "sites": [["Pd", "2a", 0, 0, 0], ["Pt", "2c", 0, 0.5, 0], ["Pt", "4g", 0.0029, 0.2505, 0], ["Pt", "4h", 0.2477, 0.625, 0.5], ["Sn", "4h", 0.2462, 0.8759, 0.5]], "relaxed_in": "r²SCAN", "starting_structure": "a calculated one from the Alexandria database"}, "values": {"mean_charges_e": {"Pd": -0.14, "Pt": -0.45, "Sn": 1.19}, "mean_basin_volumes_Å3": {"Pd": 15.1, "Pt": 17.4, "Sn": 13.8}}, "ground_state": {"method": "r²SCAN", "program": "our DFT code", "energy_above_hull_meV_per_atom": 0, "magnetic_order": "none"}, "run_times": {"this_property": ["Our DFT code, r²SCAN single point with Bader charges (16 atoms, 324 k-points): 17 s on 16 vCPUs (AMD EPYC)."]}}